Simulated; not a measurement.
{"formula": "LiBa3SbO6", "space_group": "R-3c", "property": "Bader charges", "method": {"name": "r²SCAN, with Bader's analysis of the density", "program": "our DFT code", "known_error": "In our tests on over 100 crystals, our DFT code's and VASP's mean charges of an element differed by 0.01 e in the median, and by about 0.3 e at most, in perchlorates, where our DFT code's match a calculation with all the electrons."}, "notes": ["A Bader charge is not an oxidation state: in a salt it's usually smaller, and in an alloy it also counts how the atoms share the space.", "Our own script averages the atoms' charges, and gives any maximum of the density on a bond between two like atoms of a non-metal or metalloid to those atoms.", "The values leave out spin–orbit coupling.", "The remaining notes are on the crystal's structure and ground state.", "The gap in r²SCAN is typically 20 to 30% too narrow, by our tests."], "structure": {"cell": {"a": 10.302, "c": 11.564}, "sites": [["Li", "6a", 0, 0, 0.25], ["Ba", "18e", 0.3504, 0, 0.25], ["Sb", "6b", 0, 0, 0], ["O", "36f", 0.0174, 0.165, 0.3964]], "relaxed_in": "r²SCAN", "starting_structure": "a calculated one from the Open Quantum Materials Database"}, "values": {"mean_charges_e": {"Li": 0.91, "Ba": 1.55, "Sb": 2.93, "O": -1.42}, "mean_basin_volumes_Å3": {"Li": 3.7, "Ba": 23.6, "Sb": 9.0, "O": 15.6}}, "ground_state": {"method": "r²SCAN", "program": "our DFT code", "energy_above_hull_meV_per_atom": 0, "magnetic_order": "none"}, "run_times": {"this_property": ["Our DFT code, r²SCAN single point with Bader charges (22 atoms, 128 k-points): 23 s on 4 vCPUs (AMD EPYC)."]}}